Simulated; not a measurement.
{"formula": "YCuTe2", "space_group": "P3m1", "property": "point defect", "of": {"defect": "Ni on Cu's site"}, "method": {"name": "HSE06 supercell at one k-point, with the atoms held where r²SCAN+rVV10 left them after a search in PBEsol, and corrected for its size", "program": "VASP 6.6.1, with our DFT code for the band gap and the permittivities, our DFT code for the step to the valence-band top, and pydefect 0.10.1 for the correction", "known_error": "Twelve levels of V to Ni in five semiconductors, none an oxide or halide, lay 0.2 eV too near the valence band on average and up to 0.75. Any check of this hybrid's levels against measurement, here or in the notes, used r²SCAN's step from the supercell's highest filled level to the valence-band top. None was repeated with the hybrid's own step, which is used here. That step is calculated in our DFT code, and is taken to be the same in VASP."}, "notes": ["Charges from +3 to −1 were calculated, in a supercell of 48 atoms whose images lie 11.0 Å apart. There, at one mean-value k-point, away from Γ, VASP relaxed 23 defect structures with PBEsol, and then, with r²SCAN+rVV10, the best at each charge that the defect held. A relaxation stops, often at its first step in the second functional, once it is predicted to gain under 4 meV more in the first or 8 meV in the second, and that gain is counted. One that runs out of steps may have up to 50 meV left. The size correction (after Kumagai and Oba) uses a static permittivity of 13.5 to 18.2 by axis.", "Where Ni has a partly filled d or f shell, its levels are less sure, since its structures and spins come from semilocal functionals, and a hybrid too can misplace such a shell.", "Only the nearest neighbours are listed, so longer bonds may be left out.", "The remaining notes are on the crystal's structure and ground state.", "r²SCAN+rVV10 puts Cu's and Ag's filled d levels too high, so such a compound's gap is typically 0.6 to 1.1 eV too narrow, and can close.", "With spin–orbit coupling a gap in r²SCAN+rVV10 is usually too narrow, so it needn't be nearer the real one than the gap without."], "caution": "The crystal's structure or ground state is in some doubt; see the notes after the results.", "structure": {"cell": {"a": 4.323, "c": 6.856}, "sites": [["Y", "1a", 0, 0, 0], ["Cu", "1b", "1/3", "2/3", 0.3732], ["Te", "1b", "1/3", "2/3", 0.7523], ["Te", "1c", "2/3", "1/3", 0.2771]], "relaxed_in": "r²SCAN+rVV10", "starting_structure": "a calculated one from the Open Quantum Materials Database"}, "values": {"host_band_gap_eV": 1.13, "stable_charges": [0, -1], "transition_levels": [{"charges": "0/-1", "above_valence_band_eV": 0.76, "below_conduction_band_eV": 0.37}]}, "ground_state": {"method": "r²SCAN+rVV10", "program": "our DFT code", "energy_above_hull_meV_per_atom": 29, "magnetic_order": "none"}, "notes_on_the_results": {"notes": ["VASP then ran HSE06 on three of the defect's structures and on the perfect cell, with the atoms held. Those are the states that were stable in r²SCAN or might become so, with any other spin that lay lowest in PBEsol but that neither of the two could hold, and the hybrid hasn't tested any other charge. The valence-band top is the perfect cell's highest level, moved by HSE06's own step from its k-point to the true top, and the gap of 1.1 eV is HSE06's by our DFT code. These values leave out spin–orbit coupling, which narrows the ground state's gap by 0.23 eV. The step from the perfect cell's highest filled level to the valence-band top is 0.31 eV, by two HSE06 runs in our DFT code on r²SCAN+rVV10's structures: the perfect supercell at its one k-point, and the crystal's own cell on a k-mesh. Having only one k-point shifts that level, usually downwards through the exact exchange, and counting the step from it cancels that error.", "As the Fermi level rises through the gap, the defect's charge goes from 0 to −1. (0/−1) lies 0.76 eV above the valence-band top and 0.37 eV below the conduction-band bottom. No positive state was found to be stable in the gap.", "Counting from the valence-band top, the study from r²SCAN+rVV10's energies, in the same gap, has (0/−1) at 0.41 eV.", "At a charge of 0, with one unpaired electron and 96% of the atoms' spin on one Ni, it has 4 Te at 2.53 to 2.62 Å, where Cu had 4 Te at 2.59 Å. At a charge of −1, it has 4 Te at 2.49 to 2.75 Å, where Cu had 4 Te at 2.59 Å, and lies 0.3 Å off the site.", "In HSE06 some of the charge is in a band at a charge of +1, so that state is left out.", "The remaining notes are on the crystal's structure and ground state.", "Another structure of this formula, one from the Materials Project in space group P2/m, lies 7 meV per atom below the crystal."]}, "run_times": {"this_property": ["Our DFT code, r²SCAN single point, 2 runs (4 atoms): 6 s (108 k-points) and 9 s (450 k-points) on 4 vCPUs (AMD EPYC).", "Our DFT code, r²SCAN single point with band energies, 3 runs (4 atoms, 243 k-points): from 10 s (bands at 12 k-points) to 15 s (bands at 142 k-points) on 4 vCPUs (AMD EPYC), summing to 36 s.", "Our DFT code, HSE06 single point with band energies (4 atoms, 196 k-points, bands at 3 k-points): 43 s on 16 vCPUs (AMD EPYC).", "Our DFT code, HSE06 single point (4 atoms, 196 k-points): 27 s on 16 vCPUs (AMD EPYC).", "Our DFT code, r²SCAN single point with band energies (4 atoms, 240 k-points, bands at 4 k-points): 5 s on 4 vCPUs (AMD EPYC).", "Our DFT code, r²SCAN DFPT Γ-point phonons, permittivity and Born charges with their ground state (4 atoms, 196 k-points, 700-point k-mesh for the density and further k-points of its own for the field's response): 81 s on 4 vCPUs (AMD EPYC).", "pydefect, finite-size charge corrections, 26 runs: 2 to 3 s each on 4 vCPUs, summing to 54 s.", "Our DFT code, HSE06 single point of the perfect supercell for the step to the valence-band top (48 atoms, 1 k-point): 27 s on 16 vCPUs (Intel Xeon).", "Our DFT code, HSE06 single point with band edges for the step to the valence-band top (4 atoms, 196 k-points): 15 s on 16 vCPUs (Intel Xeon).", "Its runs, timed or not, include those on the perfect crystal, and the semilocal search for the defect's structures."]}}